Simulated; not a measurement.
{"formula": "Ba5AlRu2O11", "space_group": "Pnma", "property": "magnetic ground state among collinear orders", "method": {"name": "r²SCAN", "program": "dft", "known_error": "On insulators without a U in our tests, it told rightly whether a magnet has a net moment or is an antiferromagnet in 124 of 135, missed measured ordered moments by 0.4 μB on average, and gave an order to 9 of 22 that really have none. Its competing phases and elements may have used any of our builds. Put on one zero, their energies agreed within 0.13 meV per atom in nine of ten, but about one magnetic run in fifty ended in another state."}, "notes": ["The moments are spins alone, and a site's is that within a sphere whose radius is about 0.4 of its atom's shortest bond. That holds only a third to three quarters of a 4d or 5d ion's spin.", "A label such as Ru1 counts that element's sites, in the structure's order."], "caution": "Some of these results are doubtful; see the notes after them.", "structure": {"cell": {"a": 18.844, "b": 5.803, "c": 11.041}, "sites": [["Ba", "4c", 0.027, 0.25, 0.1074], ["Ba", "4c", 0.068, 0.25, 0.4697], ["Ba", "4c", 0.2502, 0.25, 0.8718], ["Ba", "4c", 0.327, 0.25, 0.5481], ["Ba", "4c", 0.3616, 0.25, 0.1913], ["Al", "4c", 0.189, 0.25, 0.238], ["Ru", "4c", 0.0676, 0.25, 0.7918], ["Ru", "4c", 0.4349, 0.25, 0.7967], ["O", "4c", 0.1496, 0.25, 0.6892], ["O", "4c", 0.2297, 0.25, 0.0958], ["O", "4c", 0.2498, 0.25, 0.3563], ["O", "4c", 0.406, 0.25, 0.9587], ["O", "4c", 0.4704, 0.25, 0.6232], ["O", "8d", 0.0149, 0.0198, 0.68], ["O", "8d", 0.1001, 0.014, 0.8948], ["O", "8d", 0.1364, 0.0009, 0.2509]], "relaxed_in": "r²SCAN", "starting_structure": "a calculated one from the Materials Project"}, "values": {"magnetic_order": "antiferromagnetic", "kind_of_order_is_decided_in_this_method": true, "net_moment_μB_per_formula_unit": 0.0, "site_moments_μB": {"Ru1": [1.39, -1.39], "Ru2": [0.95, -0.95], "O1": [0.19, -0.19], "O4": [0.25, -0.25], "O6": [0.03, -0.03], "O7": [0.21, -0.21]}, "list_of_orders": [{"order": "the ground state's order (spins opposed in all of the Ru1–Ru2 pairs at 2.68 Å, all of the Ru1–Ru1 pairs at 5.80 Å, half of the Ru2–Ru2 pairs at 5.88 Å and none of the Ru1–Ru2 pairs at 6.92 Å)", "energy_meV_per_magnetic_atom": -38}, {"order": "spins opposed in all of the Ru1–Ru2 pairs at 2.68 Å, all of the Ru1–Ru1 pairs at 5.80 Å, half of the Ru2–Ru2 pairs at 5.88 Å and all of the Ru1–Ru2 pairs at 6.92 Å", "energy_meV_per_magnetic_atom": -38}, {"order": "spins opposed in all of the Ru1–Ru2 pairs at 2.68 Å, none of the Ru1–Ru1 pairs at 5.80 Å, all of the Ru2–Ru2 pairs at 5.88 Å and none of the Ru1–Ru2 pairs at 6.92 Å", "energy_meV_per_magnetic_atom": -37}, {"order": "parallel spins", "energy_meV_per_magnetic_atom": 0}]}, "ground_state": {"method": "r²SCAN", "program": "dft", "energy_above_hull_meV_per_atom": 0}, "notes_on_the_results": {"notes": ["By their coarse meshes of k-points, the list's energies can be several meV off.", "Spins are opposed in all of the Ru1–Ru2 pairs at 2.68 Å.", "This is the lowest state found from 19 collinear starts. The list's distances and energies, per Ru, are from rougher runs with fewer k-points, on one structure close to the final one. With the two compared states relaxed and with the full k-points, this state lies 27 meV per Ru below parallel spins. The list leaves out further states, from −35 up.", "Without a U, the gap in r²SCAN of a compound with moments on an open d shell can be several times too narrow.", "The ground state leaves out spin–orbit coupling, which is strong on Ru, and can change or remove the moments, and with them the order and any gap."]}}